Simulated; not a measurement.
{"formula": "ScSbSe3", "space_group": "P2_1/m", "property": "point defect", "of": {"defect": "N on Se's site", "site": ["Se", "2e", 0.7772, 0.25, 0.5095]}, "method": {"name": "r²SCAN+rVV10 supercell at one k-point, searched from several starting structures in PBEsol, corrected for its size, and set against HSE06's band edges", "program": "VASP 6.6.1, with our DFT code for the band edges and the permittivity, and pydefect 0.10.1 for the correction", "known_error": "Twenty-four acceptors' levels were 0.26 eV from measured ones on average, and mostly too deep; formation energies were 0.5 eV off for Schottky and Frenkel pairs, nearly all in halides, and a like calculation of neutral oxygen vacancies was 0.8 eV off."}, "notes": ["N₂ is taken as no richer than at 1000 K and 1 bar, and all else is at 0 K.", "Only the nearest neighbours are listed, so longer bonds may be left out.", "The remaining notes are on the crystal's structure and ground state.", "Without spin–orbit coupling, a narrow gap in r²SCAN+rVV10 of a compound of Sb, Te, Hg or Tl can be too wide as well as too narrow."], "caution": "Some of these results are doubtful; see the notes after them.", "structure": {"cell": {"a": 7.007, "b": 3.888, "c": 9.657, "beta": 89.94}, "sites": [["Sc", "2e", 0.0688, 0.25, 0.326], ["Sb", "2e", 0.4195, 0.25, 0.7017], ["Se", "2e", 0.0876, 0.25, 0.8323], ["Se", "2e", 0.397, 0.25, 0.1587], ["Se", "2e", 0.7772, 0.25, 0.5095]], "relaxed_in": "r²SCAN+rVV10", "starting_structure": "a calculated one from the Alexandria database"}, "values": {"host_band_gap_eV": 1.13, "stable_charges": [0, -1], "transition_levels": [{"charges": "0/-1", "above_valence_band_eV": 0.03, "below_conduction_band_eV": 1.1, "kind": "shallow acceptor"}], "formation_energy_with_fermi_level_at_valence_band_top_eV": {"0": 2.03, "-1": 2.06}, "formation_energy_with_fermi_level_in_mid_gap_eV": 1.49, "growth_for_these_energies": {"favours_the_defect": "most", "chemical_potentials_from_elements_at_0_K_eV": {"N": -1.03, "Se": -0.48}, "in_equilibrium_with": ["the phases into which the crystal would decompose, in its place", "N₂ gas at 1000 K and 1 bar", "elemental Sb", "solid Sb₂Se₃ from the Materials Project"]}}, "ground_state": {"method": "r²SCAN+rVV10", "program": "our DFT code", "energy_above_hull_meV_per_atom": 27, "magnetic_order": "none"}, "notes_on_the_results": {"notes": ["Charges from +1 to −1 were calculated, in a supercell of 50 atoms whose images lie 10.5 Å apart. There, at one mean-value k-point, away from Γ, VASP relaxed twelve defect structures with PBEsol, and then, with r²SCAN+rVV10, the best at each charge that the defect held. A relaxation stops, often at its first step in the second functional, once it is predicted to gain under 4 meV more in the first or 8 meV in the second, and that gain is counted. One that runs out of steps may have up to 50 meV left. The size correction (after Kumagai and Oba) uses a static permittivity of 8 to 26 by axis. Of three sites it is on the one that is lowest at a charge of −1, by 0.08 and 0.35 eV in PBEsol. Its other charges were started only there, and on another site its levels may differ.", "Aligned by the mean electrostatic potential, HSE06's valence-band top lies 0.10 eV below r²SCAN+rVV10's, and its conduction-band bottom 0.26 eV above r²SCAN+rVV10's, whose gap is 0.78 eV with the supercell's settings. These values leave out spin–orbit coupling, which narrows the ground state's gap by 0.04 eV. Unless it is said below, a deep level stays put while those edges move, so its depth changes by that edge's shift.", "The level (0/−1) is shallow: no deeper state of its hole was found by a search that began in PBEsol, and a hydrogen-like model with a calculated band mass of 0.59 free-electron masses binds it by roughly 0.028 eV.", "At a charge of −1, it has 3 Sc at 2.05 Å, where Se had 3 Sc at 2.70 to 2.73 Å and 3 Sb at 3.13 Å (of which 3 Sb are now 3.39 to 3.55 Å away), and lies 0.7 Å off the site.", "These energies put the crystal 27 meV per atom above its competing phases of other formulas, which is within the functional's error, so it is taken as level with them, which narrows the chemical potentials' range or fixes them.", "With the Fermi level at the valence-band top, the formation energy is 3.68 eV at a charge of +1. By these runs that charge is never stable, and in a larger cell the defect may not keep it."]}, "run_times": {"this_property": ["Our DFT code, r²SCAN single point, 2 runs (10 atoms): 7 s (36 k-points) and 13 s (144 k-points) on 4 vCPUs (AMD EPYC).", "Our DFT code, r²SCAN single point with band energies (10 atoms, 96 k-points, bands at 139 k-points): 12 s on 16 vCPUs (AMD EPYC).", "Our DFT code, r²SCAN single point with band energies, 2 runs (10 atoms): 13 s (72 k-points, bands at 4 k-points) and 18 s (96 k-points, bands at 40 k-points) on 4 vCPUs (AMD EPYC).", "Our DFT code, HSE06 single point with band energies (10 atoms, 72 k-points, bands at 2 k-points): 2.9 min on 16 vCPUs (AMD EPYC).", "Our DFT code, r²SCAN DFPT Γ-point phonons, permittivity and Born charges with their ground state (10 atoms, 96 k-points, further k-points of its own for the field's response): 82 s on 16 vCPUs (AMD EPYC).", "pydefect, finite-size charge corrections, 11 runs: 2 s each on 4 vCPUs, summing to 22 s.", "Its runs, timed or not, include those on the perfect crystal, and any on an element, but not those behind its hull of competing phases."]}}